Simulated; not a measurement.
{"formula": "BaSrHfZrO6", "space_group": "P2_1", "property": "large polarons", "method": {"name": "r²SCAN, by Fröhlich's model and Feynman's solution of it, from the band masses, the Born charges and the vibrations at Γ", "program": "dft", "known_error": "In our tests on six simple semiconductors and halides, the electrons' coupling lay within 20% of the value that follows from measurements in five (listed by Devreese, arXiv:cond-mat/0004497) and was half of it in CuCl (whose measured phonon we took from memory), and holes, edges of d or f bands and compounds of Pb, Bi or Po weren't tested."}, "notes": ["Spin–orbit coupling is left out. Where an edge is made of the levels of Hf, other than s levels, it can change that carrier's mass severalfold, and the other values change with the mass.", "Masses are in electron masses, at the polar phonons' energy from each band edge, and α is the Fröhlich coupling. The model leaves out short-range forces, which can trap a carrier whatever its α.", "Here k is in the reciprocal vectors of the cell that is given.", "The remaining notes are on the crystal's structure and ground state.", "The gap in r²SCAN is typically 20 to 30% too narrow, by our tests."], "values": {"electron_frohlich_coupling": 2.53, "electron_polaron_binding_meV": 175, "electron_polaron_mass_m_e": 1.1, "hole_frohlich_coupling": null, "hole_polaron_binding_meV": null, "hole_polaron_mass_m_e": null, "mean_longitudinal_polar_phonon_meV": 67}, "structure": {"cell": {"a": 5.881, "b": 5.869, "c": 8.274, "beta": 90.02}, "sites": [["Ba", "2a", 0.2453, 0, 0.0001], ["Sr", "2a", 0.2508, 0.9831, 0.4999], ["Hf", "2a", 0.2495, 0.4947, 0.2545], ["Zr", "2a", 0.2494, 0.4946, 0.7454], ["O", "2a", 0.0105, 0.7582, 0.7702], ["O", "2a", 0.0123, 0.7567, 0.2298], ["O", "2a", 0.186, 0.504, 0.4993], ["O", "2a", 0.293, 0.4949, 0.0012], ["O", "2a", 0.4876, 0.2353, 0.286], ["O", "2a", 0.4898, 0.2335, 0.714]], "relaxed_in": "r²SCAN", "starting_structure": "a calculated one from the Materials Project"}, "ground_state": {"method": "r²SCAN", "program": "dft", "energy_above_hull_meV_per_atom": 12, "magnetic_order": "none"}, "notes_on_the_results": {"notes": ["ε∞ is 4.29 and ε₀ is 43.9, and 1/ε∞ − 1/ε₀, as a mean over directions, is 0.210. The longitudinal polar modes that screen most lie between 48 and 92 meV.", "Electrons, at Γ: the conductivity mass is 0.60, and α uses ⟨√m⟩² = 0.68. Summed over the polar modes, α is 2.53, and with a mean phonon of 67 meV the length √(ħ/2mω) is 9.2 Å. The polaron is bound by 175 meV, and its mass is 1.1. With the band's anisotropy, the coupling is taken to add to the polaron's mass as α = 2.92 would in a round band. By direction and band, the masses run from about 0.40 to 2.4 or more, so one mass stands for them only roughly.", "Holes, at the zone-boundary point k = (0.5, 0.5, 0): the conductivity mass is 3.4, and α uses ⟨√m⟩² = 3.6, over 2 bands. Summed over the polar modes, α is 5.84, and with a mean phonon of 67 meV the length √(ħ/2mω) is 4.0 Å. The polaron is bound by 433 meV, and its mass is 29. The bands' mixing, which is left out, would make the polaron heavier. By direction and band, the masses run from about 2.1 to 11 or more, so one mass stands for them only roughly. The polaron's binding and mass are unsure, since so strongly coupled a carrier may well trap itself and hop, which a large polaron's model doesn't describe. None of these numbers for the holes counts as a value, since in r²SCAN another valley at the zone-boundary point k = (0, 0, 0.5), or a flat stretch of the band, lies within 0.05 eV of their edge, and the model leaves that out.", "The remaining notes are on the crystal's structure and ground state.", "An estimate puts this formula's other structure higher. It rests on a stored DFT result in the DFT code's r²SCAN+rVV10, shifted by a fit to the scale of the DFT code's r²SCAN. Only the shift depends on a structure that a learned potential relaxed."]}, "run_times": {"this_property": ["r²SCAN DFPT Γ-point phonons, permittivity and Born charges with their ground state (20 atoms, 36 k-points, further k-points of its own for the field's response): 60 s on 16 vCPUs (AMD EPYC).", "r²SCAN single point with band energies, 2 runs (20 atoms, 36 k-points, bands at 105 k-points): 20 to 42 s each on 16 vCPUs.", "r²SCAN single point with band energies, 2 runs (20 atoms, 36 k-points, bands at 10 k-points): 28 to 29 s each on 4 vCPUs (Intel Xeon).", "Together these used 36 vCPU-minutes."]}}